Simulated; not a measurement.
{"formula": "Cs2NpSe2Br2", "space_group": "I4/mmm", "property": "magnetic ground state among collinear orders", "method": {"name": "r²SCAN+rVV10", "program": "dft", "known_error": "On compounds of Ce, Yb and the actinides in our tests, it told rightly whether a magnet has a net moment or is an antiferromagnet in 29 of 41, and gave moments to 30 of 43 that have no magnetic order."}, "notes": ["The moments are spins alone, and a site's is that within a sphere whose radius is about 0.4 of its atom's shortest bond.", "The values with spin–orbit coupling rest on a further run, with no atom moved and the spins started along c. All the others leave it out. A small change in an actinide's spin doesn't show that the coupling matters little.", "A partly filled 5f shell has several states in r²SCAN, and a calculation can end in one that is up to 0.1 eV per atom above the lowest, with another gap and another ranking of the magnetic orders.", "The moments on neptunium are the spins alone, without the orbital moment, which opposes the spin and is usually as large or larger. The real moments on neptunium, and their order, may be quite different, or they may vanish.", "r²SCAN puts the filled 5f levels of neptunium too high and the empty ones too low, so the real gap may be much wider than r²SCAN's."], "caution": "Some of these results are doubtful; see the notes after them.", "structure": {"cell": {"a": 5.493, "c": 18.04}, "sites": [["Cs", "4e", 0, 0, 0.3605], ["Np", "2a", 0, 0, 0], ["Se", "4c", 0, 0.5, 0], ["Br", "4e", 0, 0, 0.1601]], "relaxed_in": "r²SCAN+rVV10", "starting_structure": "a calculated one from the Alexandria database"}, "values": {"magnetic_order": "antiferromagnetic", "kind_of_order_is_decided_in_this_method": true, "net_moment_μB_per_formula_unit": 0.0, "site_moments_μB": {"Np": [3.03, -3.03], "Se": [0.07, -0.07, 0.0]}, "with_spin_orbit": {"sizes_of_spin_moments_μB": {"Np": 2.85}}, "without_it_on_the_same_k_points": {"sizes_of_spin_moments_μB": {"Np": 3.03}}, "list_of_orders": [{"order": "the ground state's order (spins opposed in 3/4 of the Np–Np pairs at 5.48 Å and half at 9.91 Å)", "energy_meV_per_magnetic_atom": -378}, {"order": "spins opposed in half of the Np–Np pairs at 5.48 Å and half at 9.91 Å", "energy_meV_per_magnetic_atom": -65}, {"order": "parallel spins", "energy_meV_per_magnetic_atom": 0}, {"order": "spins opposed in none of the Np–Np pairs at 5.48 Å and all at 9.91 Å", "energy_meV_per_magnetic_atom": 0.1}, {"order": "spins opposed in all of the Np–Np pairs at 5.48 Å and half at 9.91 Å", "energy_meV_per_magnetic_atom": 11.3}]}, "ground_state": {"method": "r²SCAN+rVV10", "program": "dft", "energy_above_hull_meV_per_atom": 76}, "notes_on_the_results": {"notes": ["By their coarse meshes of k-points, the list's energies can be several meV off.", "Spins are opposed in 3/4 of the Np–Np pairs at 5.49 Å and in half at 7.77 Å. The pairs that Se bridges at over 140° are Np–Se–Np at 5.49 Å (180°), 3/4 opposed.", "This is the lowest state found from seven collinear starts. The list's distances and energies, per Np, are from rougher runs with fewer k-points, on the structure to which parallel spins first relaxed. With the two compared states relaxed and with the full k-points, this state lies 381 meV per Np below parallel spins. In the list, the states at 0 and +0.1 are metals.", "The starting structure's symmetry leaves electrons in a partly filled degenerate level, which this order's lower symmetry splits. Parallel spins weren't found with it split alike, so the difference between the two isn't a coupling of spins alone.", "Spin–orbit coupling, which the search of orders leaves out, splits an f shell's levels by itself, so the real crystal may gain nothing by distorting.", "The ground state's band edges weren't searched for again with spin–orbit coupling, so its gap with that may be too wide."]}}